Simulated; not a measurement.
{"formula": "Ti4Pd5Zn", "space_group": "P4/mmm", "property": "optical response and colour of a metal", "method": {"name": "r²SCAN", "program": "dft", "known_error": "In our tests on 21 metals, its reflectance near 633 nm missed the measured one by 4 percentage points in the median, but by 19 to 28 in copper, TiN and AuAl₂, and in an earlier test by 38 in VN."}, "notes": ["The spectrum is that of independent particles, without local fields or spin–orbit coupling. The free electrons' damping isn't calculated, but taken as 0.1 eV. The transitions between bands are smeared by 0.1 eV, and their lifetimes, which would smooth peaks and dips, are left out.", "A reflectance is a flat surface's at normal incidence, and the colour is that of its mirror reflection in daylight. They and ε are means over polarisations. The film is free-standing and has that mean ε, and the sunlight is AM1.5G. The sphere is far smaller than the wavelength, and a value for a range is a mean over photon energy. The dip is the lowest clear local minimum from 390 to 750 nm, and its place is only rough.", "These are the figures of the magnetic order that is given, and can change much with that order. The plasma energy and colour can be far off if the moments are false.", "The lowest plasmon is taken as the first energy at which ε₁ rises through zero with an ε₂ under 2, or under 5 if that zero is sharp. The strongest peak of energy loss can lie far higher. Over 8 eV ε₁ often grazes zero, so the plasmon can be many eV wide, and another zero could have counted. Its energy hasn't been tested against measurement.", "The remaining notes are on the crystal's structure and ground state.", "r²SCAN can give a metal moments that are too large, or that the real one lacks, and can choose the wrong order."], "caution": "The crystal's structure or ground state is in some doubt; see the notes after the results.", "values": {"unscreened_plasma_energy_of_free_electrons_eV": 4.19, "least_unscreened_plasma_energy_over_polarisations_eV": 3.92, "polarisation_of_plasmon_and_onset": "none, as they are those of the mean ε", "lowest_plasmon_eV": 11.31, "interband_onset_eV": null, "reflectance_percent": {"450 nm": 46, "550 nm": 52, "633 nm": 58, "650 nm": 59}, "permittivity_at_633_nm": {"ε1": -5.2, "ε2": 16}, "dip_in_reflectance": {"wavelength_nm": 420, "reflectance_percent": 45}, "interband_ε2": {"0.5 eV": 69, "0.75 eV": 46, "1 eV": 38, "1.25 eV": 33, "1.5 eV": 25, "2 eV": 16, "3 eV": 13, "5 eV": 9.7}, "plasmonic_quality_−ε1/ε2_at_633_nm": 0.32, "colour_CIELAB": {"L*": 77, "a*": 3, "b*": 6, "C*": 6}, "sunlight_absorbed_by_an_opaque_piece_percent": 38, "daylight_through_a_10_nm_film_percent": 29, "width_of_hyperbolic_range_eV": 0.0, "absorption_of_a_small_sphere_in_water_um2_per_um3": {"400 to 700 nm": 18, "700 to 1350 nm": 4.9}, "mean_interband_ε2_from_800_to_2500_nm": 39}, "structure": {"cell": {"a": 2.838, "c": 18.8}, "sites": [["Ti", "2g", 0, 0, 0.1023], ["Ti", "2g", 0, 0, 0.3071], ["Pd", "1c", 0.5, 0.5, 0], ["Pd", "2h", 0.5, 0.5, 0.2045], ["Pd", "2h", 0.5, 0.5, 0.4076], ["Zn", "1b", 0, 0, 0.5]], "relaxed_in": "r²SCAN", "starting_structure": "a calculated one from the Alexandria database"}, "ground_state": {"method": "r²SCAN", "program": "dft", "energy_above_hull_meV_per_atom": 27, "magnetic_order": "antiferromagnetic", "kind_of_order_is_decided_in_this_method": false}, "notes_on_the_results": {"notes": ["The free electrons' plasma energy is 4.19 eV (4.3 across c and 3.9 along c). The mean ε₁ first rises through zero at 2.80 eV, but with an ε₂ of 13 that is too damped to count as a plasmon. The lowest zero that is sharp, or has little loss, is the plasmon at 11.31 eV.", "The mean ε₂ of the transitions between bands is already over 1 at 0.3 eV, the lowest energy that is looked at, so no onset is given. A clear window, in which it stays under 1 just above the plasmon, is looked for only where the plasmon lies under 5 eV.", "At 633 nm, depending on the polarisation, it reflects 58% across c and 56% along c, a contrast of 2 points.", "The absorption of a small sphere of it in water has no strong, clear peak between 0.5 and 5 eV, but rises to 57 μm² per μm³ by 5 eV. The sphere's plasmon needs ε₁ near −3.5 and a small ε₂.", "From 3.03 eV to 4.63 eV, ε₁ is negative for one polarisation and positive for another, and that is the widest of several such stretches. But to count as hyperbolic it has to be larger in size than ε₂ in both, and no such range is 0.05 eV wide. Within that stretch it comes nearest at 3.95 eV, where ε is −3.3 + 13i across c and 3.1 + 12i along c.", "The remaining notes are on the crystal's structure and ground state.", "The magnetic order is undecided, since the lowest states are too close to rank with confidence."]}, "run_times": {"this_property": ["r²SCAN single point with independent-particle optics (10 atoms, 576 k-points, 288-point k-mesh for the optics, 169 bands, k·p interpolation between the k-points, spin-polarised): 7.4 min on 4 vCPUs (AMD EPYC)."]}}